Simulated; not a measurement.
{"fragment": "(CH3)3CNH2", "formula": "C4H11N", "covered_by": "hfac*, 2 in the cell, or 1.3 a nm²", "abbreviations": {"hfac": "hexafluoroacetylacetonate, C5HO2F6"}, "face": "Rh(111)", "about": "Part of a network of reactions for the thermal atomic layer deposition of Rh on itself. The slab was cut from the crystal at rev-vdW-DF2's lattice (a = 3.811 Å), and is 6.6 Å thick, with its lowest 50% of atoms held. In rev-vdW-DF2's tests of this slab with Cl, CO and an adatom, a finer k-mesh than the energies' moved an energy of adsorption by up to 0.01 eV (0.6%), a wider cell (where the site was the same) by 0.04 eV (2.1%), and more held layers by 0.06 eV (3.0%), where the percentages are of those energies' mean size. The clean slab has no moment in rev-vdW-DF2, but r²SCAN+rVV10 has a magnetic state that is 3 meV an atom lower, which isn't used.", "method": "Plane-wave PAW DFT in our DFT code. rev-vdW-DF2 made the structures and vibrations, from starts that learned potentials proposed, and r²SCAN+rVV10, optB88-vdW and RPBE are single points on those structures. optB88-vdW is close kin to rev-vdW-DF2, so their agreement shows little. RPBE has no dispersion, so it binds large fragments too weakly, to the slab and to each other. A star marks what is adsorbed. Energies are electronic, with no zero-point energy unless they say so. PET-MAD ran with D3 dispersion. The slab is Rh100, with its lowest 50 atoms held, in a cell of 1.57 nm² by 25 Å, with a dipole correction. Its k-mesh is 2×2 shifted for structures and 3×3 for energies, which are extrapolated from a Gaussian smearing of 0.2 eV. Each energy had a search for lower electronic states. rev-vdW-DF2's also tested for a magnet, and the other methods have spin only where it found one. In a bond or a structure the slab's atoms are marked (s) and the layer's (l), and z is from the slab's highest atom under the layer alone. Atoms count as bonded within 1.22 times the sum of their covalent radii plus 0.1 Å, and hollows of different stacking aren't told apart. Wavenumbers are with the slab held still, so by the reduced mass the stretch of a bond to one of its atoms is too low, by up to about half where that atom is much the lighter. The layer is held still too, so the stretch of a heavy atom's bond to one of its light atoms can be several times too low. The layer's copies are spectators, and whatever the equation names is added to them. Every structure has that same count, which stay whole on the slab but are arranged anew, and its energy is taken against the layer alone, as its own search arranged it, which needn't be the lowest way. What is added can squeeze the spectators into the rest of a small cell, which can cost more than on a wide face at this coverage. Only a metal atom that is added, bare or in a complex, may bond to spectators, and not if one of its ligands is their like. Any other bond to one counts as another species, and so as another step. Whether such a layer would form, or last at a process's temperature, isn't tested here.", "the_layer_alone_in_rev-vdW-DF2": {"copies_by_their_bonds": {"C to 1 Rh (×3); O to 1 Rh; O to 2 Rh": 2}}, "known_errors": ["Against 9 binding energies of H, O and small molecules on Ru, Rh and Ir, derived from measurements, the mean absolute error was 0.33 eV (29% of the mean size) in rev-vdW-DF2, 0.49 (43%) in r²SCAN+rVV10, 0.33 (29%) in optB88-vdW and 0.29 (25%) in RPBE. In rev-vdW-DF2, all of them were too strong. RPBE's error is mostly that of NH₃ and two alkanes, which it binds too weakly or not at all. In rev-vdW-DF2, 7 differences between them of over 0.2 eV (0.61 on average) were 25% off, and 100% had the right sign. So rev-vdW-DF2 missed our pass mark (0.2 eV and 25%, with differences under 50% off and 85% right in sign). Trends between faces are barely tested. No measured case had a halogen, a precursor or a large ligand, or was on Mo or a compound.", "That check is of clean faces. Among spectators only two values were checked, water's binding among O on Ru and CO's barrier to burning among O on Rh (with 0.44 of a layer, against the measured 0.5), and the mean absolute error was 0.18 eV (20% of the mean size) in rev-vdW-DF2, 0.33 (37%) in r²SCAN+rVV10, 0.18 (21%) in optB88-vdW and 0.27 (30%) in RPBE. These are too few for a pass.", "A lower arrangement may exist. A fragment that is no step's reactant has seldom had such a start.", "Of 161 random states and tops on covered faces, a search twice as long from another seed found one lower by over 0.1 eV for 29 (18%), by 1.12 eV at most, and only a higher one for 25. It found one for 1 of the 2 that had none.", "In 14 random cases with no spin in the narrower cells, VASP's r²SCAN+rVV10 gave the saddles' heights over their two ends within 0.008 eV of this program's on average (1.0% of their mean size), and 0.04 eV at worst."], "search": "The learned potential PET-MAD relaxed 69 starts, and then 48 changes to the lowest. Another learned potential relaxed the lowest again. DFT relaxed 4 of the proposed structures.", "reaction": "(CH3)3CNH2(g) → (CH3)3CNH2*", "its_energy_eV": {"covered": {"rev-vdW-DF2": -1.86, "r²SCAN+rVV10": -2.12, "optB88-vdW": -2.0, "RPBE": -0.33, "range": "1.79 eV, 113% of their mean size (0.26 eV without RPBE)", "signs": "agree"}, "clean": {"rev-vdW-DF2": -1.44, "r²SCAN+rVV10": -1.67, "optB88-vdW": -1.51, "RPBE": -0.32}}, "rise_from_the_clean_face_eV": {"rev-vdW-DF2": -0.42, "r²SCAN+rVV10": -0.45, "optB88-vdW": -0.5, "RPBE": -0.01, "range": "0.49 eV, 142% of their mean size (0.08 eV without RPBE)", "signs": "too near zero to tell"}, "in_rev-vdW-DF2": {"bonded": "N to 1 Rh", "bonded_on_the_clean_face": "N to 1 Rh", "bonds_to_the_slab_Å": {"N14–Rh(s)": [2.15]}, "own_bonds_Å": {"C1–C5": 1.54, "C5–C6": 1.52, "C5–C10": 1.52, "C5–N14": 1.51}, "bader_charge_e": 0.31, "bader_charges_e": {"C1": 0.01, "C5": 0.31, "C6": 0.01, "C10": 0.01, "N14": -0.94}, "work_function_eV": {"the_layer_alone": 5.93, "with_it": 5.25}, "wavenumbers_cm-1": "78 92 102 137 152 210 247 287 308 348 375 412 443 536 650 729 844 897 916 921 981 1006 1103 1131 1150 1234 1300 1326 1345 1374 1381 1397 1416 1437 1448 1454 1576 2712 2790 2948 2976 3010 3020 3024 3032 3078 3193 3326", "to_the_nearest_spectators_Å": ["H15–O(l) 1.95", "H7–F(l) 2.46"], "structure_Å": "C1 0.00 0.00 4.46; H2 0.99 -0.48 4.51; H3 -0.63 -0.43 5.25; H4 0.12 1.07 4.67; C5 -0.66 -0.22 3.09; C6 -0.75 -1.70 2.78; H7 0.23 -2.17 2.62; H8 -1.26 -2.23 3.60; H9 -1.39 -1.89 1.88; C10 -2.05 0.41 3.08; H11 -2.49 0.39 2.06; H12 -2.04 1.44 3.44; H13 -2.72 -0.18 3.72; N14 0.23 0.47 2.07; H15 0.31 1.48 2.29; H16 1.18 0.09 2.20; Rh(s) 0.10 0.51 -0.08; O(l) 1.08 3.21 1.84; F(l) 2.61 -1.75 3.07"}, "notes": ["Some of the clean face's values are from a cell of another width."], "run_times": ["a search for a fragment's layers with the learned potential PET-MAD (184 atoms): 4,902 s on 16 vCPUs (AMD EPYC).", "anneals by molecular dynamics, and relaxations with a learned potential, and not DFT (128 atoms): 99 s on one shared H100.", "relaxations with a learned potential, and not DFT, 2 runs (128 to 144 atoms): 1 to 2 s each on one shared H100.", "rev-vdW-DF2 relaxation of a slab in our DFT code, 8 runs (128 to 144 atoms): 282 to 932 s each on 16 vCPUs (AMD EPYC, Intel Xeon).", "rev-vdW-DF2 single point on a slab in our DFT code, with a search for lower electronic states, 4 runs (128 to 144 atoms): 104 to 2,424 s each on 16 vCPUs (AMD EPYC, Intel Xeon).", "a search for a fragment's poses with the learned potential PET-MAD (116 atoms): 995 s on 16 vCPUs (Intel Xeon).", "a search for a fragment's poses among spectators with the learned potential PET-MAD (144 atoms): 641 s on 16 vCPUs (Intel Xeon).", "r²SCAN+rVV10 single point on a slab in our DFT code, with a search for lower electronic states, 2 runs (128 to 144 atoms): 498 to 762 s each on 16 vCPUs (AMD EPYC, Intel Xeon).", "optB88-vdW single point on a slab in our DFT code, with a search for lower electronic states, 2 runs (128 to 144 atoms): 344 to 548 s each on 16 vCPUs (Intel Xeon).", "RPBE single point on a slab in our DFT code, with a search for lower electronic states, 2 runs (128 to 144 atoms): 91 to 451 s each on 16 vCPUs (AMD EPYC, Intel Xeon).", "rev-vdW-DF2 force constants of an adsorbate by finite differences in our DFT code, 3 runs (144 atoms): 1,494 to 4,623 s each on 16 vCPUs (AMD EPYC, Intel Xeon)."]}